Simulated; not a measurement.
{"formula": "Sr6CaHf(BO3)6", "space_group": "R-3", "property": "Raman spectrum", "method": {"name": "harmonic modes at Γ, from force constants, Born charges and Raman tensors by perturbation theory in r²SCAN, with Placzek's formula for a powder's areas at 532 nm and 300 K, off resonance", "program": "The DFT code, with our own scripts for the modes, their symmetries and their areas", "known_error": "In our tests on 40 insulators, half of 110 measured Raman lines were met within 1.4%, and nine in ten within 7%; the line of largest area was the one that is measured strongest in 8 of 10 crystals (whose spectra we took from memory), and no efficiency was set against a measured one."}, "notes": ["Strongest means of largest area. Widths aren't calculated, and a narrow line may stand taller.", "Only a few kinds of bond are examined in naming a mode's motion, so it may also stretch others.", "The values leave out spin–orbit coupling.", "The remaining notes are on the crystal's structure and ground state.", "The gap in r²SCAN is typically 20 to 30% too narrow, by our tests."], "caution": "Some of these results are doubtful; see the notes after them.", "values": {"lines_allowed_by_symmetry": 30, "strongest_line_cm-1": 294, "strongest_line_percent_of_area": 15, "strongest_line_efficiency_1e-9_per_cm_per_sr": 18, "total_efficiency_1e-9_per_cm_per_sr": 120, "lines": [{"frequency_cm-1": 84, "symmetry": "Ag", "area_percent_of_strongest": 17, "kinetic_energy_and_motion": "Sr 73%, O 26%"}, {"frequency_cm-1": 97, "symmetry": "Eg", "area_percent_of_strongest": 13, "kinetic_energy_and_motion": "Sr 93%"}, {"frequency_cm-1": 98, "symmetry": "Ag", "area_percent_of_strongest": 3, "kinetic_energy_and_motion": "Sr 81%, O 18%"}, {"frequency_cm-1": 129, "symmetry": "Eg", "area_percent_of_strongest": 14, "kinetic_energy_and_motion": "Sr 87%"}, {"frequency_cm-1": 137, "symmetry": "Ag", "area_percent_of_strongest": 31, "kinetic_energy_and_motion": "O 65%, Sr 27%; shifts BO₃ groups"}, {"frequency_cm-1": 147, "symmetry": "Ag", "area_percent_of_strongest": 16, "kinetic_energy_and_motion": "Sr 88%"}, {"frequency_cm-1": 158, "symmetry": "Eg", "area_percent_of_strongest": 25, "kinetic_energy_and_motion": "Sr 64%, O 32%"}, {"frequency_cm-1": 176, "symmetry": "Eg", "area_percent_of_strongest": 14, "kinetic_energy_and_motion": "O 62%, Sr 27%; shifts BO₃ groups"}, {"frequency_cm-1": 178, "symmetry": "Ag", "area_percent_of_strongest": 1, "kinetic_energy_and_motion": "O 79%, Sr 17%"}, {"frequency_cm-1": 197, "symmetry": "Eg", "area_percent_of_strongest": 45, "kinetic_energy_and_motion": "O 83%; turns BO₃ groups"}, {"frequency_cm-1": 233, "symmetry": "Ag", "area_percent_of_strongest": 9, "kinetic_energy_and_motion": "O 85%"}, {"frequency_cm-1": 235, "symmetry": "Eg", "area_percent_of_strongest": 16, "kinetic_energy_and_motion": "O 86%; turns BO₃ groups"}, {"frequency_cm-1": 261, "symmetry": "Ag", "area_percent_of_strongest": 3, "kinetic_energy_and_motion": "O 80%; shifts BO₃ groups"}, {"frequency_cm-1": 269, "symmetry": "Eg", "area_percent_of_strongest": 45, "kinetic_energy_and_motion": "O 87%; shifts BO₃ groups"}, {"frequency_cm-1": 294, "symmetry": "Eg", "area_percent_of_strongest": 100, "kinetic_energy_and_motion": "O 88%; turns BO₃ groups"}, {"frequency_cm-1": 336, "symmetry": "Eg", "area_percent_of_strongest": 24, "kinetic_energy_and_motion": "O 90%; shifts BO₃ groups"}, {"frequency_cm-1": 356, "symmetry": "Ag", "area_percent_of_strongest": 4, "kinetic_energy_and_motion": "O 91%; turns BO₃ groups"}, {"frequency_cm-1": 375, "symmetry": "Ag", "area_percent_of_strongest": 51, "kinetic_energy_and_motion": "O 89%"}, {"frequency_cm-1": 576, "symmetry": "Eg", "area_percent_of_strongest": 11, "kinetic_energy_and_motion": "O 91%; bends BO₃ groups"}, {"frequency_cm-1": 580, "symmetry": "Ag", "area_percent_of_strongest": 3, "kinetic_energy_and_motion": "O 93%; bends BO₃ groups"}, {"frequency_cm-1": 628, "symmetry": "Eg", "area_percent_of_strongest": 5, "kinetic_energy_and_motion": "O 88%; bends BO₃ groups"}, {"frequency_cm-1": 639, "symmetry": "Ag", "area_percent_of_strongest": 61, "kinetic_energy_and_motion": "O 83%, B 17%; bends BO₃ groups"}, {"frequency_cm-1": 755, "symmetry": "Eg", "area_percent_of_strongest": 6, "kinetic_energy_and_motion": "B 77%, O 22%; bends BO₃ groups"}, {"frequency_cm-1": 760, "symmetry": "Ag", "area_percent_of_strongest": 9, "kinetic_energy_and_motion": "B 75%, O 25%; bends BO₃ groups"}, {"frequency_cm-1": 942, "symmetry": "Eg", "area_percent_of_strongest": 4, "kinetic_energy_and_motion": "O 98%; stretches B–O symmetrically"}, {"frequency_cm-1": 965, "symmetry": "Ag", "area_percent_of_strongest": 54, "kinetic_energy_and_motion": "O 100%; stretches B–O symmetrically"}, {"frequency_cm-1": 1169, "symmetry": "Eg", "area_percent_of_strongest": 19, "kinetic_energy_and_motion": "B 72%, O 28%; stretches B–O antisymmetrically"}, {"frequency_cm-1": 1278, "symmetry": "Ag", "area_percent_of_strongest": 65, "kinetic_energy_and_motion": "B 67%, O 32%; stretches B–O antisymmetrically"}, {"frequency_cm-1": 1333, "symmetry": "Ag", "area_percent_of_strongest": 2, "kinetic_energy_and_motion": "B 74%, O 26%; stretches B–O antisymmetrically"}, {"frequency_cm-1": 1336, "symmetry": "Eg", "area_percent_of_strongest": 5, "kinetic_energy_and_motion": "B 73%, O 27%; stretches B–O antisymmetrically"}], "optical_modes_by_where_symmetry_allows_them": {"Raman": "15Ag + 15Eg", "infrared": "16Au + 16Eu"}, "mean_electronic_permittivity": 3.04}, "structure": {"cell": {"a": 12.291, "c": 9.325}, "sites": [["Sr", "18f", 0.0362, 0.4666, 0.3128], ["Ca", "3a", 0, 0, 0], ["Hf", "3b", 0, 0, 0.5], ["B", "18f", 0.0597, 0.1961, 0.2376], ["O", "18f", 0.0068, 0.2641, 0.1906], ["O", "18f", 0.0345, 0.8669, 0.1538], ["O", "18f", 0.0437, 0.1587, 0.3825]], "relaxed_in": "r²SCAN", "starting_structure": "a calculated one from the Materials Cloud three-dimensional crystals database, as copied in the data set Massive Atomic Diversity"}, "ground_state": {"method": "r²SCAN", "program": "dft", "energy_above_hull_meV_per_atom": 0, "magnetic_order": "none"}, "notes_on_the_results": {"notes": ["The line at 1278 cm⁻¹ is 65% as strong as the strongest, so the calculation's error could make them change places.", "For the three strongest lines, the sites with at least 15% of the kinetic energy are: O2 (71%) in the Eg line at 294 cm⁻¹; B (67%) and O3 (19%) in the Ag line at 1278 cm⁻¹; O2 (29%), O3 (28%), O1 (25%) and B (17%) in the Ag line at 639 cm⁻¹. An element's sites are numbered in the structure's order.", "A separate calculation of its harmonic spectrum, by frozen waves, found no imaginary mode at its own wavevectors."]}, "run_times": {"this_property": ["r²SCAN DFPT Γ-point phonons, permittivity and Born charges with their ground state (32 atoms, 3×3×3 k-mesh, further k-points of its own for the field's response): 65 s on 16 vCPUs (AMD EPYC).", "r²SCAN DFPT Raman tensors and χ⁽²⁾ with their ground state (32 atoms, 2×2×2 k-mesh, 3×3×3 k-mesh for the density and further k-points of its own for the field's response): 80 s on 16 vCPUs (AMD EPYC).", "Together these used 39 vCPU-minutes."]}}